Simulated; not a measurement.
{"formula": "Ba5OSe4", "space_group": "I4", "property": "refractive index and optical absorption", "method": {"name": "r²SCAN+rVV10 by independent particles, moved to HSE06's gap, without excitons, local fields, phonons or spin–orbit coupling", "program": "dft", "known_error": "In our tests on 54 crystals with direct gaps over 1.2 eV, it missed the refractive index measured below the gap by 3% on average, while Abbe numbers were about a quarter too high, and absorption near the edge was often only half the measured."}, "notes": ["The onsets share the error of HSE06's gap. In our tests on 150 semiconductors to which it gave 1 to 4 eV, HSE06 missed the measured gap by 0.3 eV on average, and was up to about 1 eV too narrow in ionic ones.", "Coordinates of k are in the reciprocal axes of the conventional cell.", "The remaining notes are on the crystal's structure and ground state.", "The gap in r²SCAN+rVV10 is typically 20 to 30% too narrow, by our tests."], "caution": "Some of these results are doubtful; see the notes after them.", "structure": {"cell": {"a": 10.071, "c": 6.557}, "sites": [["Ba", "2a", 0, 0, 0], ["Ba", "8c", 0.0894, 0.2741, 0.4414], ["O", "2a", 0, 0, 0.3828], ["Se", "8c", 0.093, 0.3008, 0.9374]], "relaxed_in": "r²SCAN+rVV10", "starting_structure": "a calculated one from the Alexandria database"}, "values": {"refractive_index_at_long_wavelengths": 2.17, "electronic_permittivity": 4.69, "refractive_index_at_589_nm": 2.28, "refractive_index_at_589_nm_by_polarisation": {"across c": 2.28, "along c": 2.29}, "birefringence_at_long_wavelengths": 0.009, "birefringence_at_589_nm": 0.007, "abbe_number": 12, "onset_of_direct_absorption_at_1_per_μm_eV": 3.11, "onset_above_band_gap_eV": 0.19, "onset_of_direct_absorption_at_10_per_μm_eV": 3.42, "direct_absorption_at_589_nm_per_μm": 0, "efficiency_of_an_ideal_solar_cell_0.5_μm_thick_by_direct_absorption_percent": 3.1}, "ground_state": {"method": "r²SCAN+rVV10", "program": "dft", "energy_above_hull_meV_per_atom": 85, "magnetic_order": "none"}, "notes_on_the_results": {"notes": ["Every transition is moved up by 0.56 eV, which makes the least direct gap 3.10 eV, as in HSE06. The band gap in HSE06 is 2.92 eV, and without phonons nothing is absorbed between the two.", "The transition across r²SCAN+rVV10's least direct gap, at the zone-boundary point k = (1, 0, 0), is allowed: its Kane energy 2|p|²/m is 1.95 eV, as a mean over polarisations (2.9 across c and 0.00 along c). That is summed over the 2 transitions within about 0.03 eV of the lowest.", "Some polarisation reaches 1 per μm at 3.10 eV, and at 3.25 eV all of them do, a spread of 0.15 eV. By axis, it is first reached at 3.10 eV across c and 3.25 eV along c.", "Up to 10 eV, the mean ε₂, smoothed, has a peak of 7.2 at 7.4 eV.", "Sunlight (AM1.5G) offers 2.3 mA/cm² above the band gap of 2.92 eV, of which a film 500 nm thick on a mirror, with no reflection at its front, absorbs 1.3 by direct transitions. With only the radiative loss of a perfect absorber with that gap, a film's efficiency would be 3.1%.", "Spin–orbit coupling, which is left out, narrows the least direct gap by 0.17 eV, and may move the onsets by as much."]}, "run_times": {"this_property": ["HSE06 single point with band energies (10 atoms, 45 k-points, bands at 3 k-points): 49 s on 16 vCPUs (AMD EPYC).", "r²SCAN+rVV10 single point with independent-particle optics, 2 runs (10 atoms, 48 k-points): 65 s (1 k-point for the optics, 49 empty bands) and 17 min (83 empty bands) on 4 vCPUs (AMD EPYC).", "Together these used 86 vCPU-minutes."]}}